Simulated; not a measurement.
{"molecule": "TiCpH3", "what": "How (cyclopentadienyl)trihydridotitanium ionises, takes up an electron and breaks into ions, in the gas", "formula": "C5H8Ti", "ligands": {"Cp": "cyclopentadienyl"}, "about": "Each species is calculated as one molecule in vacuum, in its lowest form found. Molecules are chosen to fill series, and some have never been made.", "series": ["The ions of MCpH3, in the gas", "The ions of TiH3X, in the gas", "The ions of TiCpX3, in the gas", "The ions of TiCpHₙ, in the gas", "Ions by the loss of Cp from MCpH3, in the gas", "Ions by the loss of X from TiH3X, in the gas", "Ions by the loss of Cp from TiCpX3, in the gas", "Ions by the loss of Cp from TiCpHₙ, in the gas", "Ions by the loss of H from MCpH3, in the gas", "Ions by the loss of H from TiH3X, in the gas", "Ions by the loss of X from TiCpX3, in the gas", "Ions by the loss of H from TiCpHₙ, in the gas"], "method": {"program": "PySCF 2.15.1, with density fitting. Our own code converges most of its orbitals, by direct minimisation, moves the atoms, and does some of its sums in a faster order.", "structures": "Relaxed in ωB97X-D3(BJ) and def2-TZVP (def2-SVP on C and H past 12 atoms), with core potentials beyond Kr, and with diffuse s and p functions for an anion. Differences of its forces gave the harmonic vibrations. Hirshfeld's charges and spins rest on spherical, spin-restricted Hartree–Fock atoms in their ground configurations, with fractional fillings.", "search": "A neutral's shapes, conformers and spins were searched with the learned potential OrbMol-v2, and then with DFT. Each ion was relaxed in its likely spins, first in def2-SVP, from the neutral's structure, from forms that the potential proposed and, with up to 8 atoms, from stretched and bent ones. It's the lowest form that any start reached, even if its bonds changed. Other isomers weren't searched for, and may lie lower.", "energies": "Differences of single points on those structures, with all electrons and scalar relativity (X2C), in x2c-TZVPPall with diffuse s, p and d functions (on H, x2c-TZVPall with a diffuse s). Each electronic state is the lowest found in ωB97X-D3(BJ), and the other methods start from it. Open shells are unrestricted, and so is a singlet where that was found to lower it. The main method is ωB97M-V, whose VV10 term is added after convergence, and B2GP-PLYP is a double hybrid. Each species has the spin that is lowest in ωB97M-V, unless all three other functionals put another lower. PBE0, and r²SCAN more so, tend to spread a hole or an extra electron too widely, which makes such ions too stable. An anion counts only if it holds its electron, in ωB97M-V and at its own structure, since the energy of one that doesn't depends on the basis.", "CCSD(T)": "On BHandHLYP's determinant of the same state, in x2c-QZVPPall with diffuse s to f functions (on H, x2c-TZVPPall with diffuse s and p). The empty orbitals are cut to the natural ones with fillings over about 10⁻⁴, and MP2 adds the rest. The valence is correlated, with the outer core of groups 1 to 12 and the filled d shell of groups 13 and 14. It isn't extrapolated to a complete basis.", "shared_terms": "Every method's value includes the same spin–orbit shift, from two-component X2C with Boettger's screening, in a split-valence basis, with 30% exact and 70% non-collinear Slater exchange, whose spin part is scaled where a transition metal's spin would otherwise change. In tests that scaling itself lowered a state by up to 0.14 eV (2% of an ionisation energy), and which states had it isn't recorded. The shift can also miss much of a degenerate level's lowering, which matters most in small radicals of heavy metals. Adiabatic values and thresholds are for 0 K, with the same unscaled zero-point energies. Vertical ones have none. An affinity is positive where the anion lies below the neutral.", "neutrals_whose_search_was_refined_in_PBE0-D3(BJ)_in_dft": ["TiCpH3", "TiH3", "Cp", "TiCpH2"]}, "checks_against_measurements": ["On 24 measured vertical ionisation energies of transition metals' compounds (d⁰ and d¹⁰ halides and oxides, metallocenes and two carbonyls), ωB97M-V is off by a mean of 0.22 eV (2.3%), which passes the limit of 5% that was set beforehand, as do its trends. It had no case like this one, so this counts as unchecked.", "On 23 measured adiabatic ionisation energies of transition metals' compounds (small oxides, carbonyls, Cp compounds and three monofluorides), ωB97M-V is off by a mean of 0.22 eV (2.9%), which passes the limit of 5% that was set beforehand, as do its trends. It had no case like this one, so this counts as unchecked.", "On 36 measured adiabatic electron affinities of transition metals' compounds (mostly oxides and carbonyls, with only two halides), ωB97M-V is off by a mean of 0.20 eV (9.8%), which passes the limit of 12% that was set beforehand, as do its trends. It had no case like this one, so this counts as unchecked.", "On 14 measured vertical detachment energies (two thirds of them of metal halides' closed-shell anions), ωB97M-V is off by a mean of 0.13 eV (2.7%), but that is too few to judge. It gave no value for 1 more. Its mean signed error is -2.0%, and its largest is 0.22 eV. Its differences between related molecules are 17% off, and 5 of the 5 that are clearly not zero have the right sign. The other methods' mean errors are PBE0-D3(BJ) 11.1% on 14, r²SCAN-D4 15.0% on 14, B2GP-PLYP-D3(BJ) 5.4% on 14, CCSD(T) 1.2% on 14.", "On 16 measured thresholds of dissociative ionisation (of halomethanes, three hydrides and three carbonyls), ωB97M-V is off by a mean of 0.25 eV (2.1%), which passes the limit of 3% that was set beforehand, as do its trends. It had no case like this one, so this counts as unchecked.", "Vertical affinities and the other thresholds have no check of their own."], "check_of_the_search": "120 of these molecules, of up to 25 atoms, were drawn at random and calculated again from other starts, with twice the search. Of 63 main-group ones, 59 kept their ionisation energies and adiabatic affinity within 0.05 eV (about 0.5% of an ionisation energy), and in 1 a value changed by over 0.2 eV or only one search found the ion. Of 57 with a transition metal, 54 kept their ionisation energies and adiabatic affinity within 0.05 eV (about 0.5% of an ionisation energy), and in none a value changed by over 0.2 eV or only one search found the ion.", "check_in_a_second_code": "Psi4 1.11 repeated ωB97M-V's single points for 56 small molecules drawn at random, from its own first guess and with no search for the electronic state. Of 99 adiabatic ionisation energies and affinities, 88 agree within 0.02 eV (about 0.2% of an ionisation energy, or 1% of an affinity), and 9 differ by over 0.1 eV. In 8 of those Psi4's total energies are the higher, as they would be if it stopped in a higher state. The median difference is 0.3 meV. ", "doubts": ["Some of these results are doubtful; see the notes after them."], "ionisation": {"vertical_ionisation_energy": {"eV": {"ωB97M-V": 9.72, "PBE0-D3(BJ)": 9.61, "r²SCAN-D4": 9.53, "B2GP-PLYP-D3(BJ)": 9.82, "CCSD(T)": 9.83}, "agreement": "They agree on its sign, and span 0.30 eV (3% of ωB97M-V's).", "of_which_eV": {"spin–orbit": 0.0}}, "adiabatic_ionisation_energy": {"the_ion_is": "rearranged", "eV": {"ωB97M-V": 6.69, "PBE0-D3(BJ)": 6.57, "r²SCAN-D4": 6.74, "B2GP-PLYP-D3(BJ)": 6.78, "CCSD(T)": 6.86}, "agreement": "They agree on its sign, and span 0.29 eV (4% of ωB97M-V's).", "of_which_eV": {"zero-point": 0.1, "spin–orbit": 0.0}}, "the_ion's_relaxation_from_the_neutral's_structure_in_ωB97M-V_eV": -3.13, "the_orbital_that_is_emptied_in_ωB97M-V": {"percent_on": {"C 2p": 76, "Ti 3d": 21}, "rms_radius_Å": 1.7, "without_that_electron_it_is_a": "doublet"}, "notes": ["TiCpH3⁺ has 1 new H–H contact at a bonding distance (0.79 Å).", "A spectrum is unlikely to show the adiabatic value, since that form is so unlike the neutral, and a barrier may lie between them."]}, "attachment": {"vertical_electron_affinity": {"eV": {"ωB97M-V": 0.78, "PBE0-D3(BJ)": 0.72, "r²SCAN-D4": 0.66, "B2GP-PLYP-D3(BJ)": 0.53, "CCSD(T)": 0.68}, "agreement": "They agree on its sign, and span 0.25 eV (32% of ωB97M-V's).", "of_which_eV": {"spin–orbit": 0.0}}, "adiabatic_electron_affinity": {"eV": {"ωB97M-V": 1.26, "PBE0-D3(BJ)": 1.17, "r²SCAN-D4": 1.09, "B2GP-PLYP-D3(BJ)": 0.99, "CCSD(T)": 1.08}, "agreement": "They agree on its sign, and span 0.27 eV (21% of ωB97M-V's).", "of_which_eV": {"zero-point": 0.11, "spin–orbit": 0.0}}, "anion's_vertical_detachment_energy": {"eV": {"ωB97M-V": 1.51, "PBE0-D3(BJ)": 1.42, "r²SCAN-D4": 1.32, "B2GP-PLYP-D3(BJ)": 1.23, "CCSD(T)": 1.32}, "agreement": "They agree on its sign, and span 0.28 eV (19% of ωB97M-V's).", "of_which_eV": {"spin–orbit": 0.0}}, "the_ion's_relaxation_from_the_neutral's_structure_in_ωB97M-V_eV": -0.36, "the_extra_electron's_orbital_in_the_relaxed_anion_in_ωB97M-V": {"percent_on": {"Ti 3d": 90, "C 2p": 5}, "rms_radius_Å": 1.2, "without_that_electron_it_is_a": "singlet"}}, "breaking": {"a_threshold_is": "The least energy that an electron has to bring, for two parts at rest in their lowest forms. An ion can appear later than that, since no barrier or rate of breaking is calculated, and attachment happens only at the molecule's resonances, which aren't calculated either. A negative threshold means that the step gives out energy. To break a bond into neutrals or an ion pair, an electron usually has to excite the molecule first, which can take several eV more than the energy given. Only the breaks that are listed were calculated, and another, such as one within a ligand or the loss of H2 or HX, may need less.", "breaks": [{"parts": [{"species": "TiH3", "name": "titanium trihydride", "spins": {"TiH3": "doublet", "TiH3⁺": "triplet", "TiH3⁻": "triplet"}, "in_ωB97M-V_eV": {"adiabatic ionisation energy, to TiH3⁺ (rearranged)": 7.07, "adiabatic electron affinity": 1.21}, "notes": ["TiH3⁺ has 1 new H–H contact at a bonding distance (0.77 Å).", "In the search's def2-SVP, the lowest form with the neutral's bonds is a triplet 3.1 eV higher, which may not be a minimum."]}, {"species": "Cp", "name": "cyclopentadienyl radical", "spins": {"Cp": "doublet", "Cp⁺": "triplet", "Cp⁻": "singlet"}, "in_ωB97M-V_eV": {"adiabatic ionisation energy": 8.32, "adiabatic electron affinity": 1.78}}], "thresholds": [{"bond dissociation energy at 0 K": "TiCpH3 → TiH3 + Cp", "eV": {"ωB97M-V": 3.8, "PBE0-D3(BJ)": 3.87, "r²SCAN-D4": 3.97, "B2GP-PLYP-D3(BJ)": 4.16, "CCSD(T)": 4.27}, "agreement": "They agree on its sign, and span 0.47 eV (12% of ωB97M-V's).", "of_which_eV": {"zero-point": -0.28, "spin–orbit": 0.0}}, {"dissociative ionisation": "e⁻ + TiCpH3 → TiH3⁺ (rearranged) + Cp + 2 e⁻", "eV": {"ωB97M-V": 10.87, "PBE0-D3(BJ)": 10.91, "r²SCAN-D4": 11.18, "B2GP-PLYP-D3(BJ)": 11.17, "CCSD(T)": 11.51}, "agreement": "They agree on its sign, and span 0.64 eV (6% of ωB97M-V's).", "of_which_eV": {"zero-point": -0.17, "spin–orbit": 0.0}, "dissociation_energy_of_TiCpH3⁺_into_these_in_ωB97M-V_eV": 4.18}, {"dissociative ionisation": "e⁻ + TiCpH3 → TiH3 + Cp⁺ + 2 e⁻", "eV": {"ωB97M-V": 12.12, "PBE0-D3(BJ)": 12.12, "r²SCAN-D4": 12.17, "B2GP-PLYP-D3(BJ)": 12.34, "CCSD(T)": 12.66}, "agreement": "They agree on its sign, and span 0.54 eV (4% of ωB97M-V's).", "of_which_eV": {"zero-point": -0.2, "spin–orbit": 0.0}, "dissociation_energy_of_TiCpH3⁺_into_these_in_ωB97M-V_eV": 5.43}, {"dissociative attachment": "e⁻ + TiCpH3 → TiH3⁻ + Cp", "eV": {"ωB97M-V": 2.59, "PBE0-D3(BJ)": 2.69, "r²SCAN-D4": 2.84, "B2GP-PLYP-D3(BJ)": 3.07, "CCSD(T)": 3.16}, "agreement": "They agree on its sign, and span 0.57 eV (22% of ωB97M-V's).", "of_which_eV": {"zero-point": -0.36, "spin–orbit": 0.0}, "dissociation_energy_of_TiCpH3⁻_into_these_in_ωB97M-V_eV": 3.85}, {"dissociative attachment": "e⁻ + TiCpH3 → TiH3 + Cp⁻", "eV": {"ωB97M-V": 2.02, "PBE0-D3(BJ)": 2.14, "r²SCAN-D4": 2.29, "B2GP-PLYP-D3(BJ)": 2.32, "CCSD(T)": 2.46}, "agreement": "They agree on its sign, and span 0.44 eV (22% of ωB97M-V's).", "of_which_eV": {"zero-point": -0.28, "spin–orbit": 0.0}, "dissociation_energy_of_TiCpH3⁻_into_these_in_ωB97M-V_eV": 3.27}, {"ion pair": "e⁻ + TiCpH3 → TiH3⁺ (rearranged) + Cp⁻ + e⁻", "eV": {"ωB97M-V": 9.09, "PBE0-D3(BJ)": 9.18, "r²SCAN-D4": 9.49, "B2GP-PLYP-D3(BJ)": 9.33, "CCSD(T)": 9.69}, "agreement": "They agree on its sign, and span 0.60 eV (7% of ωB97M-V's).", "of_which_eV": {"zero-point": -0.17, "spin–orbit": 0.0}}]}, {"parts": [{"species": "TiCpH2", "name": "(cyclopentadienyl)dihydridotitanium", "spins": {"TiCpH2": "doublet", "TiCpH2⁺": "triplet", "TiCpH2⁻": "triplet"}, "in_ωB97M-V_eV": {"adiabatic ionisation energy, to TiCpH2⁺ (rearranged)": 6.36, "adiabatic electron affinity": 0.98}, "notes": ["TiCpH2⁺ has 1 new H–H contact at a bonding distance (0.78 Å).", "In the search's def2-SVP, the lowest form with the neutral's bonds is a singlet 1.0 eV higher, which may not be a minimum."]}, {"species": "H", "name": "hydrogen atom", "spins": {"H": "doublet", "H⁺": "singlet", "H⁻": "singlet"}, "in_ωB97M-V_eV": {"adiabatic ionisation energy": 13.45, "adiabatic electron affinity": 0.76}}], "thresholds": [{"bond dissociation energy at 0 K": "TiCpH3 → TiCpH2 + H", "eV": {"ωB97M-V": 2.28, "PBE0-D3(BJ)": 2.25, "r²SCAN-D4": 2.48, "B2GP-PLYP-D3(BJ)": 2.4, "CCSD(T)": 2.48}, "agreement": "They agree on its sign, and span 0.23 eV (10% of ωB97M-V's).", "of_which_eV": {"zero-point": -0.23, "spin–orbit": 0.0}}, {"dissociative ionisation": "e⁻ + TiCpH3 → TiCpH2⁺ (rearranged) + H + 2 e⁻", "eV": {"ωB97M-V": 8.64, "PBE0-D3(BJ)": 8.49, "r²SCAN-D4": 8.81, "B2GP-PLYP-D3(BJ)": 8.73, "CCSD(T)": 8.99}, "agreement": "They agree on its sign, and span 0.50 eV (6% of ωB97M-V's).", "of_which_eV": {"zero-point": -0.13, "spin–orbit": 0.0}, "dissociation_energy_of_TiCpH3⁺_into_these_in_ωB97M-V_eV": 1.96}, {"dissociative ionisation": "e⁻ + TiCpH3 → TiCpH2 + H⁺ + 2 e⁻", "eV": {"ωB97M-V": 15.73, "PBE0-D3(BJ)": 15.89, "r²SCAN-D4": 16.09, "B2GP-PLYP-D3(BJ)": 15.98, "CCSD(T)": 16.08}, "agreement": "They agree on its sign, and span 0.36 eV (2% of ωB97M-V's).", "of_which_eV": {"zero-point": -0.23, "spin–orbit": 0.0}, "dissociation_energy_of_TiCpH3⁺_into_these_in_ωB97M-V_eV": 9.05}, {"dissociative attachment": "e⁻ + TiCpH3 → TiCpH2⁻ + H", "eV": {"ωB97M-V": 1.3, "PBE0-D3(BJ)": 1.29, "r²SCAN-D4": 1.5, "B2GP-PLYP-D3(BJ)": 1.59, "CCSD(T)": 1.65}, "agreement": "They agree on its sign, and span 0.36 eV (28% of ωB97M-V's).", "of_which_eV": {"zero-point": -0.32, "spin–orbit": 0.0}, "dissociation_energy_of_TiCpH3⁻_into_these_in_ωB97M-V_eV": 2.55}, {"dissociative attachment": "e⁻ + TiCpH3 → TiCpH2 + H⁻", "eV": {"ωB97M-V": 1.52, "PBE0-D3(BJ)": 1.66, "r²SCAN-D4": 1.81, "B2GP-PLYP-D3(BJ)": 1.89, "CCSD(T)": 1.76}, "agreement": "They agree on its sign, and span 0.37 eV (24% of ωB97M-V's).", "of_which_eV": {"zero-point": -0.23, "spin–orbit": 0.0}, "dissociation_energy_of_TiCpH3⁻_into_these_in_ωB97M-V_eV": 2.77}, {"ion pair": "e⁻ + TiCpH3 → TiCpH2⁺ (rearranged) + H⁻ + e⁻", "eV": {"ωB97M-V": 7.88, "PBE0-D3(BJ)": 7.91, "r²SCAN-D4": 8.13, "B2GP-PLYP-D3(BJ)": 8.23, "CCSD(T)": 8.27}, "agreement": "They agree on its sign, and span 0.39 eV (5% of ωB97M-V's).", "of_which_eV": {"zero-point": -0.13, "spin–orbit": 0.0}}]}], "notes": ["In ωB97M-V the lowest dissociative ionisation here is e⁻ + TiCpH3 → TiCpH2⁺ (rearranged) + H + 2 e⁻, at 8.64 eV. It's the lowest in the other methods too.", "Of the thresholds given, the lowest whose ion keeps its own bonds is e⁻ + TiCpH3 → TiH3 + Cp⁺ + 2 e⁻, at 12.12 eV.", "In ωB97M-V the lowest dissociative attachment here is e⁻ + TiCpH3 → TiCpH2⁻ + H, at 1.30 eV. It's the lowest in the other methods too."]}, "structures": [{"species": "TiCpH3", "spin": "singlet", "in_ωB97X-D3(BJ)": {"parts": [{"part": "Ti", "count": 1, "Hirshfeld_charge_e": 0.37}, {"part": "Cp", "count": 1, "distances_Å": {"Ti–C": [2.322, 2.323, 2.324, 2.333, 2.335]}, "Hirshfeld_charge_e": 0.11}, {"part": "H", "count": 3, "distances_Å": {"Ti–H": 1.705}, "Hirshfeld_charge_e": -0.16}], "angles_degrees": {"Cp–Ti–H": [109, 110], "H–Ti–H": [109, 110, 111]}, "zero_point_energy_eV": 2.821, "atoms_Å": "Ti 0.000 0.000 0.000; C 0.737 2.147 0.550; C 0.511 1.434 1.755; C 1.425 0.351 1.813; C 2.204 0.381 0.630; C 1.778 1.487 -0.149; H 0.188 3.024 0.212; H -0.263 1.654 2.491; H 1.491 -0.387 2.611; H 2.970 -0.339 0.345; H 2.160 1.753 -1.135; H -1.286 0.978 -0.547; H -0.546 -1.187 1.097; H 0.737 -0.776 -1.330"}}, {"species": "TiCpH3⁺", "spin": "doublet", "⟨S²⟩_in_ωB97M-V": 0.76, "starts_relaxed": {"by the learned potential": 20, "by DFT": 2}, "in_ωB97X-D3(BJ)": {"parts": [{"part": "Ti", "count": 1, "Hirshfeld_charge_e": 0.66, "Hirshfeld_spin": 0.93}, {"part": "Cp", "count": 1, "distances_Å": {"Ti–C": [2.261, 2.269, 2.272, 2.287, 2.297]}, "Hirshfeld_charge_e": 0.32, "Hirshfeld_spin": 0.04}, {"part": "H", "count": 1, "distances_Å": {"Ti–H": 2.009}, "Hirshfeld_charge_e": 0.08, "Hirshfeld_spin": 0.01}, {"part": "H", "count": 1, "distances_Å": {"Ti–H": 2.066}, "Hirshfeld_charge_e": 0.07, "Hirshfeld_spin": 0.02}, {"part": "H", "count": 1, "distances_Å": {"Ti–H": 1.684}, "Hirshfeld_charge_e": -0.13, "Hirshfeld_spin": 0.0}], "angles_degrees": {"Cp–Ti–H": [107, 112, 115], "H–Ti–H": [22, 64, 86]}, "zero_point_energy_eV": 2.916, "atoms_Å": "Ti 0.000 0.000 0.000; C 1.101 1.804 0.804; C 0.633 1.042 1.913; C 1.287 -0.219 1.877; C 2.156 -0.248 0.753; C 2.036 1.003 0.092; H 0.801 2.823 0.550; H -0.088 1.372 2.663; H 1.135 -1.038 2.583; H 2.800 -1.074 0.456; H 2.554 1.285 -0.828; H -0.761 -1.753 0.618; H -1.234 -1.288 1.042; H 0.579 -1.377 -0.777"}}, {"species": "TiCpH3⁻", "spin": "doublet", "⟨S²⟩_in_ωB97M-V": 0.76, "starts_relaxed": {"by the learned potential": 24, "by DFT": 2}, "in_ωB97X-D3(BJ)": {"parts": [{"part": "Ti", "count": 1, "Hirshfeld_charge_e": 0.06, "Hirshfeld_spin": 0.91}, {"part": "Cp", "count": 1, "distances_Å": {"Ti–C": [2.358, 2.383, 2.384, 2.469, 2.469]}, "Hirshfeld_charge_e": -0.33, "Hirshfeld_spin": 0.08}, {"part": "H", "count": 2, "distances_Å": {"Ti–H": 1.792}, "Hirshfeld_charge_e": -0.23, "Hirshfeld_spin": 0.0}, {"part": "H", "count": 1, "distances_Å": {"Ti–H": 1.818}, "Hirshfeld_charge_e": -0.26, "Hirshfeld_spin": 0.01}], "angles_degrees": {"Cp–Ti–H": [109, 131], "H–Ti–H": [99, 110]}, "zero_point_energy_eV": 2.707, "atoms_Å": "Ti 0.000 0.000 0.000; C 0.863 2.274 0.430; C 0.581 1.611 1.658; C 1.463 0.505 1.779; C 2.258 0.465 0.604; C 1.894 1.568 -0.219; H 0.324 3.135 0.035; H -0.201 1.890 2.365; H 1.490 -0.211 2.602; H 2.999 -0.296 0.355; H 2.295 1.780 -1.210; H -1.531 0.898 -0.245; H -0.698 -1.561 0.615; H 0.615 -0.582 -1.579"}}], "notes_on_the_results": {"doubts": ["ωB97M-V is 0.64 eV from CCSD(T) for e⁻ + TiCpH3 → TiH3⁺ (rearranged) + Cp + 2 e⁻ (and over 0.35 eV for 7 more thresholds), so the main value is unsure.", "CCSD(T) is unsure, since its triples move it by 0.76 eV for e⁻ + TiCpH3 → TiH3⁺ (rearranged) + Cp + 2 e⁻ (and over 0.6 eV for 3 more thresholds)."]}, "run_times": ["ωB97X-D3(BJ) relaxations of a neutral species, with its vibrations, and its single points in four functionals and with spin–orbit coupling, and its ions at that structure, its Hartree–Fock orbitals and its dipole in small fields, in PySCF, 2 runs (13 to 14 atoms): 709 to 1,209 s each on 8 vCPUs (AMD EPYC).", "CCSD(T) in a quadruple-zeta basis, in PySCF, 12 runs (13 to 14 atoms): 385 to 3,394 s each on 16 vCPUs (AMD EPYC, Intel Xeon).", "search over the ions' shapes, conformers and spins, with the learned potential OrbMol-v2, 4 runs (4 to 14 atoms): 28 to 111 s each on 4 vCPUs (AMD EPYC).", "ωB97X-D3(BJ) relaxations of a cation, with its vibrations, and its single points in four functionals and with spin–orbit coupling, in PySCF, 2 runs (13 to 14 atoms): 625 to 855 s each on 8 vCPUs (AMD EPYC, Intel Xeon).", "ωB97X-D3(BJ) relaxations of an anion, with its vibrations, and its single points in four functionals and with spin–orbit coupling, in PySCF, 2 runs (13 to 14 atoms): 475 to 1,341 s each on 8 vCPUs (AMD EPYC).", "ωB97X-D3(BJ) relaxations of a neutral species, with its vibrations, and its single points in four functionals and with spin–orbit coupling, and its ions at that structure, its Hartree–Fock orbitals and its dipole in small fields, in PySCF, 3 runs (1 to 10 atoms): 6 to 519 s each on 4 vCPUs (AMD EPYC).", "CCSD(T) in a quadruple-zeta basis, in PySCF, 6 runs (1 to 4 atoms): 4 to 68 s each on 4 vCPUs (AMD EPYC).", "ωB97X-D3(BJ) relaxations of a cation, with its vibrations, and its single points in four functionals and with spin–orbit coupling, in PySCF, 3 runs (1 to 10 atoms): 4 to 537 s each on 4 vCPUs (AMD EPYC).", "ωB97X-D3(BJ) relaxations of an anion, with its vibrations, and its single points in four functionals and with spin–orbit coupling, in PySCF, 3 runs (1 to 10 atoms): 4 to 441 s each on 4 vCPUs (AMD EPYC).", "CCSD(T) in a quadruple-zeta basis, in PySCF, 3 runs (10 atoms): 145 to 487 s each on 8 vCPUs (AMD EPYC, Intel Xeon)."]}